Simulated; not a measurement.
{"formula": "Y4ZnAl3", "space_group": "Imm2", "property": "orbital make-up of the electronic states", "method": {"name": "r²SCAN, with Löwdin's projections of the states", "program": "our DFT code", "known_error": "In our tests on 61 crystals, our DFT code and VASP agreed within 0.05 eV on a centre and 1 point on a share nine times in ten, but another choice of orbitals often changes a share by 10 to 60% of itself, and typically moves a centre by 0.1 eV, or by 0.3 for an early metal's d and 0.7 for a metal's p."}, "notes": ["Our DFT code projects the states on free atoms' orbitals, made orthogonal by Löwdin's method, and our own script averages over energy, so counts and shares are approximate.", "A shell's centre is the mean energy of the middle 80% of its filled states, over all its element's atoms, and its marks are the means around their 10% and 90% points. Its count includes its share of the bonds, so a formally empty shell has one too.", "In our tests against measurement (in arXiv:1505.05245 and arXiv:2007.11150), r²SCAN put the d states of Zn and Cd 1.6 to 3.2 eV too high.", "Energies are from the Fermi level, and states are counted down to −17 eV. A shell may have gaps between its marks, so its centre is a mean and needn't be a level. Weight in a distant band can pull a mark far out, and the centre too.", "Densities of states are of both spins, and are converged to about 5%, except beside narrow peaks and in dips. Those at the Fermi level are averaged over about 0.1 eV, so beside a steep edge they take in its tail.", "The rest of the states lies in shells that aren't named, such as most elements' outer s, or in no orbital, as between the atoms. Most metals' empty p shells aren't projected on, so their neighbours' counts and shares take in part of that weight.", "The d shell of Y is wide enough to take in part of the neighbours' states, so its weight in the filled states and at the Fermi level can be too high."], "caution": "The crystal's structure or ground state is in some doubt; see the notes after the results.", "structure": {"cell": {"a": 4.052, "b": 4.398, "c": 22.444}, "sites": [["Y", "2a", 0, 0, 0], ["Y", "2a", 0, 0, 0.3951], ["Y", "2b", 0, 0.5, 0.1458], ["Y", "2b", 0, 0.5, 0.7533], ["Zn", "2a", 0, 0, 0.5384], ["Al", "2a", 0, 0, 0.8599], ["Al", "2b", 0, 0.5, 0.2873], ["Al", "2b", 0, 0.5, 0.6079]], "relaxed_in": "r²SCAN", "starting_structure": "a calculated one, made by putting other elements into a structure from the Materials Project or the Crystallography Open Database and relaxing it with the learned potential PET-OMat"}, "values": {"filled_shells": {"Y 4d": {"electrons_per_atom": 2.0, "centre_eV": -1.38, "lower_mark_eV": -4.4, "upper_mark_eV": -0.2}, "Zn 3d": {"electrons_per_atom": 9.9, "centre_eV": -7.07, "lower_mark_eV": -7.2, "upper_mark_eV": -7.0}, "Al 3p": {"electrons_per_atom": 2.6, "centre_eV": -1.72, "lower_mark_eV": -4.7, "upper_mark_eV": -0.4}}, "states_at_the_fermi_level_per_eV_per_atom": 0.67, "mean_states_per_eV_per_atom_in_ranges_from_the_fermi_level": {"−1.5 to 0 eV": 0.86, "−0.3 to 0 eV": 0.73, "0 to 0.3 eV": 0.7, "0 to 1.5 eV": 0.67}, "shares_at_the_fermi_level_percent": {"Y 4d": 70, "Al 3p": 20, "the rest": 10}, "states_at_the_fermi_level_per_eV_per_atom_of_its_element": {"Y 4d": 0.94, "Zn 3d": 0.014, "Al 3p": 0.36}}, "ground_state": {"method": "r²SCAN", "program": "our DFT code", "energy_above_hull_meV_per_atom": 24, "magnetic_order": "ferromagnetic", "kind_of_order_is_decided_in_this_method": false}, "notes_on_the_results": {"notes": ["Within 1.5 eV of the Fermi level the density of states, per eV and atom and averaged over about 0.1 eV, is highest (1.33) at −0.65 eV. It stays above half of that from −1.23 to +0.08 eV. Within 1.5 eV of the Fermi level it is lowest (0.46) at the upper end of that range.", "The remaining notes are on the crystal's structure and ground state.", "The magnetic order is undecided, since a rougher run with opposed spins, which are slight within the atomic spheres, ended near or below parallel spins and wasn't followed up. DFT often gives a metal weak moments that the real one lacks, so this one's may not be real."]}, "run_times": {"this_property": ["Our DFT code, r²SCAN single point with density of states (8 atoms, 9×9×9 k-mesh, 17×17×17 k-mesh for the density of states, spin-polarised): 2.0 min on 16 vCPUs (AMD EPYC)."]}}